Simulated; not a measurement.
{"formula": "CaIrF6", "space_group": "C2/m", "property": "magnetic ground state among collinear orders", "method": {"name": "r²SCAN+rVV10", "program": "The DFT code, and the DFT code for spin–orbit coupling, in r²SCAN's locally collinear form", "known_error": "On insulators without a U in our tests, it told rightly whether a magnet has a net moment or is an antiferromagnet in 124 of 135, missed measured ordered moments by 0.4 μB on average, and gave an order to 9 of 22 that really have none. Its competing phases and elements may have used any of our builds. Put on one zero, their energies agreed within 0.13 meV per atom in nine of ten, but about one magnetic run in fifty ended in another state."}, "notes": ["The moments are spins alone, and a site's is that within a sphere whose radius is about 0.4 of its atom's shortest bond. That holds only a third to three quarters of a 4d or 5d ion's spin.", "A label such as F1 counts that element's sites, in the structure's order.", "The values with spin–orbit coupling rest on a further run, with no atom moved and the spins started along c. All the others leave it out.", "Without a U, the gap in r²SCAN+rVV10 of a compound with moments on an open d shell can be several times too narrow.", "The magnetic orders were compared without spin–orbit coupling, which is strong on Ir, and can change which is lowest."], "caution": "Some of these results are doubtful; see the notes after them.", "structure": {"cell": {"a": 5.486, "b": 7.718, "c": 5.103, "beta": 100.62}, "sites": [["Ca", "2a", 0, 0, 0], ["Ir", "2d", 0, 0.5, 0.5], ["F", "4i", 0.2197, 0, 0.6727], ["F", "8j", 0.1737, 0.3359, 0.7627]], "relaxed_in": "r²SCAN+rVV10", "starting_structure": "a calculated one from the Alexandria database"}, "values": {"magnetic_order": "antiferromagnetic", "kind_of_order_is_decided_in_this_method": false, "net_moment_μB_per_formula_unit": 0.0, "site_moments_μB": {"Ir": [0.5, -0.5], "F1": [0.07, -0.07]}, "with_spin_orbit": {"sizes_of_spin_moments_μB": {"Ir": 0.03}}, "without_it_on_the_same_k_points": {"sizes_of_spin_moments_μB": {"Ir": 0.51}}, "list_of_orders": [{"order": "the ground state's order (spins opposed in half of the Ir–Ir pairs at 4.73 Å and all at 5.10 Å)", "energy_meV_per_magnetic_atom": -0.7}, {"order": "spins opposed in none of the Ir–Ir pairs at 4.73 Å and all at 5.10 Å", "energy_meV_per_magnetic_atom": -0.5}, {"order": "spins opposed in half of the Ir–Ir pairs at 4.73 Å and half at 5.10 Å", "energy_meV_per_magnetic_atom": -0.5}, {"order": "spins opposed in half of the Ir–Ir pairs at 4.73 Å and none at 5.10 Å", "energy_meV_per_magnetic_atom": -0.2}, {"order": "spins opposed in all of the Ir–Ir pairs at 4.73 Å and all at 5.10 Å", "energy_meV_per_magnetic_atom": 0.0}, {"order": "parallel spins", "energy_meV_per_magnetic_atom": 0}]}, "ground_state": {"method": "r²SCAN+rVV10", "program": "The DFT code, and the DFT code for spin–orbit coupling, in r²SCAN's locally collinear form", "energy_above_hull_meV_per_atom": 23}, "notes_on_the_results": {"notes": ["By their coarse meshes of k-points, the list's energies can be several meV off.", "The crystal lies 23 meV per atom above another structure of this formula, one built by analogy with a form of CaRhF₆, in space group R-3.", "The magnetic order is undecided, since the lowest states are too close to rank with confidence. One of them has a net moment of 1.0 μB per formula unit, and the values are for another. Spins are opposed in half of the Ir–Ir pairs at 4.73 Å and in all at 5.10 Å. The spins form alternating (1 1 −1) layers, 3.6 Å apart.", "This is the lowest state found from 12 collinear starts. The list's distances and energies, per Ir, are from rougher runs with fewer k-points, on the structure relaxed from parallel spins. With the full k-points, and relaxed only where that promised a gain, this state lies 0.7 meV per Ir below parallel spins. Relaxing this order promised next to no gain, so its structure is the one to which the parallel start relaxed. The gap depends on the order: in r²SCAN+rVV10 and on the same k-points, another state, with a net moment of 1.0 μB per formula unit, has a gap that is 0.17 eV narrower. The list leaves out further states, from +0.6 up.", "The two runs' gaps are 0.86 eV with the coupling and 0.57 eV without it, and the gap that is given adds that change to the ground state's own. The spins' common axis was held where it started, and another may be lower in energy.", "With spin–orbit coupling, Ir's spin density can point many ways within each atom, and r²SCAN has no unique form for that. The run with it takes the locally collinear form, which follows the spin's direction at each point. The gap and Ir's spin can depend strongly on that choice, and on the code. The projected form, which is the DFT code's default and takes only the spin along one axis, tends to give narrower gaps, and the multicollinear form wider ones. None is known to be the most accurate.", "The integral of the spin density's size, whatever its direction, is 1.07 μB per formula unit with the coupling and 1.08 without it."]}}